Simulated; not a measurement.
{"formula": "La6Zn5Al", "space_group": "Cmmm", "property": "electric field gradients and quadrupole couplings", "method": {"name": "r²SCAN", "program": "dft", "known_error": "In our tests on 74 crystals, 83 quadrupole couplings of various elements lay typically 10% from the measured ones, and within 25% four times in five, though small ones can be far off."}, "notes": ["The gradients are for atoms at rest. Vzz is the tensor's principal value of largest size. A coupling is the size of eQVzz/h, for the isotope's tabulated quadrupole moment Q (Stone, IAEA, INDC(NDS)-0833, 2021). A site's number counts its element's sites in the structure's order."], "caution": "Some of these results are doubtful; see the notes after them.", "structure": {"cell": {"a": 5.316, "b": 15.953, "c": 7.553}, "sites": [["La", "4k", 0, 0, 0.249], ["La", "8n", 0, 0.3324, 0.252], ["Zn", "2b", 0.5, 0, 0], ["Zn", "4i", 0, 0.1661, 0], ["Zn", "4j", 0, 0.164, 0.5], ["Al", "2c", 0.5, 0, 0.5]], "relaxed_in": "r²SCAN", "starting_structure": "a calculated one from the Alexandria database"}, "values": {"sites": {"La1": {"Vzz_1e21_V_per_m2": 1.11, "asymmetry": 0.06, "isotope": "139La", "quadrupole_coupling_size_MHz": 5.55, "highest_NQR_line_MHz": 1.19}, "La2": {"Vzz_1e21_V_per_m2": -1.53, "asymmetry": 0.06, "isotope": "139La", "quadrupole_coupling_size_MHz": 7.63, "highest_NQR_line_MHz": 1.63}, "Zn1": {"Vzz_1e21_V_per_m2": -0.43, "asymmetry": 0.22, "isotope": "67Zn", "quadrupole_coupling_size_MHz": 1.27, "highest_NQR_line_MHz": 0.379}, "Zn2": {"Vzz_1e21_V_per_m2": null}, "Zn3": {"Vzz_1e21_V_per_m2": null}, "Al": {"Vzz_1e21_V_per_m2": -0.22, "asymmetry": 0.45, "Vzz_axis": "along c", "isotope": "27Al", "quadrupole_coupling_size_MHz": 0.779, "highest_NQR_line_MHz": 0.225}}}, "ground_state": {"method": "r²SCAN", "program": "dft", "energy_above_hull_meV_per_atom": 16, "magnetic_order": "none"}, "notes_on_the_results": {"notes": ["In 10²¹ V/m², Vzz comes out as +0.18 (asymmetry 0.62) at Zn2 and −0.13 (asymmetry 0.03) at Zn3. That isn't given as a value, since it changes much with the k-points.", "At Al, a coarser mesh of k-points changes the gradient by 17%.", "By Löwdin's projections, Al's p orbital along the axis of Vzz holds 0.79 electrons, and the two across it 0.78 each on average. These counts move charge from anions to cations, so they compare only between sites with like neighbours, and to about 0.03 electron. In our tests an imbalance of under 0.2 electron followed the gradient poorly.", "At La1, La2 and Zn1, a coarser mesh of k-points may change the gradient by up to a quarter, or by 0.04 × 10²¹ V/m² where it is small."]}, "run_times": {"this_property": ["r²SCAN single point with electric field gradients, 2 runs (12 atoms): 14 s (320 k-points) and 19 s (576 k-points) on 16 vCPUs (AMD EPYC).", "r²SCAN single point (12 atoms, 320 k-points): 20 s on 16 vCPUs (AMD EPYC).", "Together these used 14 vCPU-minutes."]}}